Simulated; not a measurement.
{"formula": "Na3TeCl7", "space_group": "Cm", "property": "refractive index and optical absorption", "method": {"name": "r²SCAN with spin–orbit coupling, by independent particles, with the shift that would give HSE06's gap without the coupling, and without excitons, local fields or phonons", "program": "dft", "known_error": "In our tests it missed 15 measured gaps of compounds of Tl, Pb or Bi by 0.4 eV on average, mostly too low, and eight refractive indices were 4% too high."}, "notes": ["Each transition is smeared by 0.1 eV, which limits how well an onset is placed.", "The onsets share the error of HSE06's gap. In our tests on 150 semiconductors to which it gave 1 to 4 eV, HSE06 missed the measured gap by 0.3 eV on average, and was up to about 1 eV too narrow in ionic ones.", "The remaining notes are on the crystal's structure and ground state.", "The gap of a halide in r²SCAN+rVV10 is typically 25 to 35% too narrow, by our tests.", "With spin–orbit coupling a gap in r²SCAN+rVV10 is usually too narrow, so it needn't be nearer the real one than the gap without."], "caution": "The crystal's structure or ground state is in some doubt; see the notes after the results.", "values": {"refractive_index_at_long_wavelengths": 1.89, "electronic_permittivity": 3.55, "refractive_index_at_589_nm": 1.98, "refractive_index_at_589_nm_by_polarisation": {"at 25° from c": 1.95, "at 14° from a": 1.97, "along b": 2.01}, "birefringence_at_long_wavelengths": 0.058, "birefringence_at_589_nm": 0.068, "abbe_number": 12, "onset_of_direct_absorption_at_1_per_μm_eV": 3.57, "onset_above_band_gap_eV": 0.17, "onset_of_direct_absorption_at_10_per_μm_eV": 3.64, "direct_absorption_at_589_nm_per_μm": 0, "efficiency_of_an_ideal_solar_cell_0.5_μm_thick_by_direct_absorption_percent": 1.0}, "structure": {"cell": {"a": 9.919, "b": 9.679, "c": 6.362, "beta": 100.92}, "sites": [["Na", "2a", 0, 0, 0], ["Na", "4b", 0.2051, 0.241, 0.539], ["Te", "2a", 0.6146, 0, -0.0309], ["Cl", "2a", 0.115, 0, 0.4075], ["Cl", "2a", 0.4753, 0, 0.2442], ["Cl", "2a", 0.7759, 0, 0.6755], ["Cl", "4b", -0.0165, 0.2891, 0.7563], ["Cl", "4b", 0.2757, 0.3203, 0.1521]], "relaxed_in": "r²SCAN+rVV10", "starting_structure": "a calculated one from the Alexandria database"}, "ground_state": {"method": "r²SCAN+rVV10", "program": "dft", "energy_above_hull_meV_per_atom": 72, "magnetic_order": "none"}, "notes_on_the_results": {"notes": ["Every transition is moved up by 0.65 eV, which without the coupling would make the least direct gap 3.85 eV, as in HSE06. The coupling narrows r²SCAN's least direct gap by 0.28 eV, to 2.92 eV, which the shift makes 3.57 eV. It narrows r²SCAN's band gap by 0.29 eV, and the same change turns the 3.68 eV in HSE06 into 3.40 eV.", "Up to 11 eV, the mean ε₂, smoothed by 0.1 eV, has peaks of 3.4 at 3.8 eV, 5.0 at 4.6 eV, 3.8 at 5.8 eV and 3.7 at 6.6 eV.", "Without the coupling, by the same functional and shift, absorption would reach 1 per μm at 3.85 eV, which is 0.17 eV above its band gap of 3.68 eV; the index at 589 nm would be 1.97; the Abbe number would be 13.2; a film's efficiency would be 0.2%.", "The remaining notes are on the crystal's structure and ground state.", "The crystal's relaxation moved far from the starting structure."]}, "run_times": {"this_property": ["r²SCAN single point, 2 runs (11 atoms): 13 s (36 k-points) and 28 s (147 k-points) on 4 vCPUs.", "r²SCAN single point with band energies (11 atoms, 36 k-points, bands at 88 k-points): 12 s on 16 vCPUs (Intel Xeon).", "r²SCAN single point with band energies (11 atoms, 36 k-points, bands at 35 k-points): 23 s on 4 vCPUs (Intel Xeon).", "HSE06 single point with band energies (11 atoms, 3×3×3 k-mesh, bands at 6 k-points): 42 s on 16 vCPUs (Intel Xeon).", "r²SCAN+SOC single point with band energies (11 atoms, 36 k-points, with a search for the band edges over many further k-points): 38 s on 16 vCPUs (Intel Xeon).", "r²SCAN+SOC single point with independent-particle optics (11 atoms, 50 k-points, 1,350-point k-mesh for the optics, 200 bands): 9.3 min on 16 vCPUs (Intel Xeon).", "r²SCAN single point with independent-particle optics (11 atoms, 50 k-points, 1,350-point k-mesh for the optics, 100 bands): 2.3 min on 16 vCPUs (Intel Xeon).", "r²SCAN single point with independent-particle optics (11 atoms, 60 k-points, 100 bands, k·p interpolation between the k-points): 81 s on 4 vCPUs (Intel Xeon).", "Together these used 3.7 vCPU-hours."]}}